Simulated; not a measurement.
{"formula": "LaIrO3", "space_group": "Pnma", "property": "effective masses", "method": {"name": "r²SCAN without spin–orbit coupling or phonons, as the bare bands' conductivity masses, averaged over each edge's carriers at 300 K", "program": "The DFT code and BoltzTraP2 26.3.1"}, "notes": ["A carrier's mass is the harmonic mean over directions.", "The distance to the next band is the least at one k-point, among the states within 0.1 eV of the edge.", "Spin–orbit coupling on its heavy atoms can change the masses markedly.", "The remaining notes are on the crystal's structure and ground state.", "In our tests on compounds of Rh, Ir, Pd, Pt or Au with oxygen or a halogen, the gap in r²SCAN was typically 30 to 50% narrower than HSE06's, which may itself be too wide."], "caution": "Some of these results are doubtful; see the notes after them.", "structure": {"cell": {"a": 5.897, "b": 7.928, "c": 5.446}, "sites": [["La", "4c", 0.0715, 0.25, 0.4775], ["Ir", "4a", 0, 0, 0], ["O", "4c", 0.4703, 0.25, 0.6044], ["O", "8d", 0.1978, 0.5509, 0.6866]], "relaxed_in": "r²SCAN", "starting_structure": "a calculated one from the Alexandria database"}, "values": {"electron_mass_mₑ": 2.9, "electron_masses_by_direction_mₑ": {"along a": 1.9, "along c": 2.0, "along b": 36}, "electron_density_of_states_mass_mₑ": 5.2, "effective_density_of_conduction_states_at_300_K_per_cm3": 3e+20, "conduction_bottom_at": "Γ", "distance_to_the_next_conduction_band_eV": 0.0, "hole_mass_mₑ": 1.5, "hole_masses_by_direction_mₑ": {"along b": 1.0, "along c": 1.7, "along a": 2.4}, "hole_density_of_states_mass_mₑ": 1.5, "effective_density_of_valence_states_at_300_K_per_cm3": 4.6e+19, "valence_top_at": "Γ", "distance_to_the_next_valence_band_eV": 0.29}, "ground_state": {"method": "r²SCAN", "program": "dft", "energy_above_hull_meV_per_atom": 75, "magnetic_order": "none"}, "notes_on_the_results": {"notes": ["The gap of these bands, 1.10 eV, is well under HSE06's with spin–orbit coupling, 2.16, so their edges may be other states than the real ones, or have other shapes."], "on_the_method": {"known_error": "These bands' gap is far from HSE06's, which our tests don't cover, and a light band's mass can then be off by a factor of two or more."}}, "run_times": {"this_property": ["r²SCAN single point with band energies, 5 runs (20 atoms, 36 k-points): from 8 s (bands at 45 k-points) to 26 s (bands at 254 k-points) on 16 vCPUs (AMD EPYC), summing to 99 s.", "BoltzTraP2, band interpolation and Boltzmann transport (20 atoms, 6 bands, 529 irreducible k-points): 5 s on 4 vCPUs (AMD EPYC).", "Together these used 27 vCPU-minutes."]}}